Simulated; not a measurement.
{"title": "A matched pair for the selective deposition of Mo: MoO₂Cl₂, with SiMe₂(NMe₂)₂ as the inhibitor, on TiN(100) and on Al₂O₃", "precursor": "MoO₂Cl₂ [dichlorodioxomolybdenum]", "inhibitor": "SiMe₂(NMe₂)₂ [bis(dimethylamino)dimethylsilane]", "co-reactant": "H₂ [hydrogen]", "series": ["Selective deposition: each precursor, after SiMe₂(NMe₂)₂ [bis(dimethylamino)dimethylsilane], on two surfaces. The first is bare TiN(100), and the second is amorphous Al₂O₃ with 7.2 OH per nm²", "Selective deposition: MoO₂Cl₂ [dichlorodioxomolybdenum], after each inhibitor, on two surfaces. The first is bare TiN(100), and the second is amorphous Al₂O₃ with 7.2 OH per nm²"], "method": "Plane-wave PAW DFT, on periodic slabs. Learned potentials quenched any glass and proposed the poses and paths, and r²SCAN+rVV10 refined the lowest, so it gives the structures, bond lengths and charges. The other functionals' energies are single points on those structures, with hybrids only where the slab has a gap. A lower pose or path may exist, and only a few sorts of first reaction were searched. On a layer those were up to three sorts at what is left of the surface, and one attack on the inhibitor.", "known_errors": "Such calculations failed our test of whether they predict a measured selectivity. A kinetic rule, which we fixed beforehand, turned their energies into a call of growth on one surface, on the other, or with no selectivity. It was right for 22 of 50 published cases (44%), where always saying “no selectivity” is right for 25. Of the 25 selective cases it got 6 and had 3 backwards, and it called 9 of the other 25 selective. Where all the functionals agreed it was right for 19 of 38. On 24 further cases it got 11, as does that same guess. This tests the slabs, the energies and that rule together, and says nothing of any one energy's accuracy. The simpler comparisons of rates that are given here weren't tested themselves, and neither they nor the methods' agreement should be read as a forecast of whether or where a film grows. Each surface is one small, ideal patch, which is taken to stay as it is. A rate is that of the most reactive site that was found, however scarce, so a face with few such sites can seem as reactive as one with many. Steps, grain boundaries, dirt, later reactions, the precursor's decomposition in the gas and the growth of nuclei are left out, so a ratio of first steps' rates isn't a film's selectivity. This method's transition states missed our check against measurements: r²SCAN+rVV10 put 18 of 19, mostly of small molecules on silicon and metals, lower against the gas than experiments do, and was off by 0.38 eV on average (76% of their mean size, or 3.7 decades in a rate at 250 °C), and rev-vdW-DF2 by 0.30 eV (59%). A second check judged r²SCAN+rVV10's mean errors by pass marks that we fixed beforehand. Its measurements are mostly of small molecules, and its desorptions mostly of weakly bound ones, near 200 K. The 55 free-energy barriers to desorption from metals were 22% off, mostly too high, which passes, but is no better than guessing one value for all (rev-vdW-DF2 was 30% off, mostly too low, and misses). Without Au and Ag r²SCAN+rVV10's error is 32%, which would miss. The 31 on bare oxides and graphite were 18% off, which passes (rev-vdW-DF2 was 29% off, and misses). The 20 prefactors of desorption were 1.5 decades off, mostly too high, which only just passes, but is no better than guessing one value for all. The 16 free-energy barriers to a first reaction on metals were 26% off, mostly too low, which misses (rev-vdW-DF2 was 26% off, mostly too low, and misses). The 14 free-energy barriers to a layer's decomposition on metals were 51% off, mostly too high, which misses, and is no better than guessing one value for all (rev-vdW-DF2 was 50% off, and misses). The worst was four times too high, in a perfect layer that left its fragments no free site, and 3 more layers gave no value. The 10 chances that a precursor reacts at a collision were 4.2 decades off, too high in 8, which misses, and is no better than guessing one value for all (rev-vdW-DF2 was 4.0 decades off, too high in 8, and misses). About half of those references are our estimates from the dose that saturates a face, whereas the calculation is for its best site. The 12 chances that H₂ or CH₄ reacts at a collision with a metal were 1.6 decades off, too high in 12, which passes (rev-vdW-DF2 was 1.0 decades off, too high in 10, and passes). The 43 full layers' densities were 27% off, which misses. On metals the outcome was right for 42 of 43 molecules that react on heating, and 18 of 27 that leave whole, which misses. Another 5 of its slowest cases hadn't ended. No rate was checked for a precursor of Mo, Ru or Hf, on a native oxide, or for any precursor on a layer. The Al₂O₃ slab isn't in its lowest form. The values here count from the slab as it was prepared, unless they say otherwise.", "definitions": "Energies are electronic ones, in eV, with no zero-point term. A binding energy, a top and a reaction energy count from the surface and the molecule apart, and are negative where they lie lower. A reaction's top is its highest saddle, or what stands in for one, and its products may lie higher still. Its barrier is that top above the whole molecule's bound state, as it's given. No barrier was searched between that state and the gas or a path's start, so the desorption barrier is taken as the binding's size. A reaction's values are those of the site where its path was followed, and its product may lie lower at another. A table of the fastest reaction's rates takes each method's own fastest at each temperature. But on a layer each reaction's way in from the gas was followed too, and gives the top where it's the harder step. A layer's loss counts from the intact layer, with any co-reactant apart. It's that of one of the better-held molecules, so a weaker one may go sooner, and the last ones later. A method that has no value for it is given r²SCAN+rVV10's in the fates. Those and the uptakes are a freshly dosed layer's, before any co-reactant. A star marks what is bound to the surface, and ·H a molecule or ligand that has taken up a hydrogen.", "rates": {"about": "Rates are by transition-state theory, from each named method's energies on r²SCAN+rVV10's structures, with a value for each temperature. The spread is the range of the methods' logarithms. rev-vdW-DF2 and optB88-vdW are close kin, so their agreement shows little. Gases are ideal, with their translation, rigid rotation, symmetry number and spin. Calculated vibrations are r²SCAN+rVV10's harmonic ones, of the whole molecule and of the surface's light atoms that it engages. A small imaginary one counts as real, and any under 50 cm⁻¹ is raised to that. Vibrations from the clean face are r²SCAN+rVV10's harmonic ones for the same sort of state without the inhibitor, so they leave out any entropy that crowding takes. Estimated vibrations come from a rule of ours, which turns a gas's rigid motions into soft vibrations and is fitted to calculated ones, so their prefactors are only typical ones. On 919 calculated states, most of them outside that fit, it misses the free energy's thermal part by 12% on average (about 13-fold in a rate at 280 °C), and by far more with bulky ligands, so it's shifted to match a like calculated state where there is one. Every site is taken to cover 0.2 nm², to match the calculated one, to ignore its neighbours and to trap each molecule that strikes it while it's empty. Desorption follows from that by detailed balance. “At once” marks a constant over kT/h, about 10¹³ s⁻¹, where this theory fails and no spread is given. A reaction's rate is how fast an unreacted site is converted for good, if that were its only reaction. A product can fall back until its by-product leaves, or until a further step uses it up, which is assumed to take a second. Only the time that a site spends unreacted is counted, so a rate can exceed that step's. A layer's group that leaves as a molecule counts as lost only once it's in the gas. An H atom that splits off an arriving molecule on a metal is assumed not to return. The rate includes the wait for a molecule, so it can't exceed the collisions, and methods that all reach that limit may still differ on the barrier. Tunnelling, other conformers and a weakly bound molecule's free gliding are left out, so the spread isn't the whole error. These are single steps on an ideal face, and not rates of growth.", "celsius": [250, 400, 550], "pressures_Pa": {"precursor": 10, "inhibitor": 100, "co-reactant": 100}}, "surfaces": {"TiN(100)": {"is": "bare TiN(100)", "work_function_eV": {"r²SCAN+rVV10": 2.79}}, "Al₂O₃": {"is": "amorphous Al₂O₃ with 7.2 OH per nm²", "note": "This is one patch of 1.1 nm² of one glass, whose sites differ from each other and from other patches'.", "slab's_band_edges_from_the_vacuum_eV": {"r²SCAN+rVV10": {"highest_filled": -6.72, "lowest_empty": -2.14}, "HSE06-D3(BJ)": {"highest_filled": -7.6, "lowest_empty": -1.92}}}}, "precursor_on_the_clean_surfaces": {"TiN(100)": {"cell": "1.16 nm², 104 atoms before the gas, 3×3 k-points and 540 eV", "whole_molecule": {"held_by": "2 bonds between its O and the face's Ti, 1 bond between its Mo and the face's N and 2 bonds between its Cl and the face's Ti", "shortest_distances_Å": {"its O to the face's Ti": 1.91, "its Mo to the face's N": 2.03, "its Cl to the face's Ti": 2.45}, "its_most_stretched_bond": "Mo–Cl, by 13%", "bader_charge_of_the_bound_molecule_e": -1.6, "binding_energy_eV": {"r²SCAN+rVV10": -4.87, "rev-vdW-DF2": -4.16, "optB88-vdW": -4.36, "spread": "0.71 eV (15%)"}, "vibrations": "calculated", "desorption": {"log10_prefactor_per_second_at_400_C": 18.5, "log10_rate_constant_per_second": {"r²SCAN+rVV10": [-27.1, -16.9, -10.5], "rev-vdW-DF2": [-20.3, -11.6, -6.1], "optB88-vdW": [-22.2, -13.1, -7.4], "spread": [6.8, 5.3, 4.4]}}}, "fastest_reaction_by_r²SCAN+rVV10_at_400_C": {"equation": "MoO₂Cl₂ → MoO₂Cl* + Cl*", "doubts": ["Some of these results are doubtful; see the notes after them."], "sort": "scission of its Mo–Cl bond", "lengths_at_its_top_Å": {"Mo–Cl, parting": 4.0}, "bader_charge_of_the_gas's_atoms_at_its_end_e": -1.69, "reaction_energy_eV": {"r²SCAN+rVV10": -4.26, "rev-vdW-DF2": -3.53, "optB88-vdW": -3.77, "spread": "0.73 eV (17%)"}, "vibrations": "calculated", "log10_prefactor_per_second_at_400_C": 12.6, "notes_on_the_results": {"doubts": ["By r²SCAN+rVV10 at 400 °C its product mostly falls back, so its rate rests on the assumed further step, and would be higher if that is quicker."]}}}, "Al₂O₃": "It isn't given here."}, "inhibitor_on_the_clean_surfaces": {"TiN(100)": {"cell": "1.16 nm², 104 atoms before the gas, 3×3 k-points and 510 eV", "whole_molecule": {"held_by": "2 bonds between its N and the face's Ti", "shortest_distances_Å": {"its N to the face's Ti": 2.5}, "its_most_stretched_bond": "Si–N, by 4%", "bader_charge_of_the_bound_molecule_e": -0.07, "binding_energy_eV": {"r²SCAN+rVV10": -1.43, "rev-vdW-DF2": -1.17, "optB88-vdW": -1.4, "spread": "0.26 eV (18%)"}, "vibrations": "calculated", "desorption": {"log10_prefactor_per_second_at_400_C": 20.2, "log10_rate_constant_per_second": {"r²SCAN+rVV10": [7.8, 10.6, 12.3], "rev-vdW-DF2": [10.3, 12.5, "at once"], "optB88-vdW": [8.2, 10.9, 12.6], "spread": [2.5, 1.9, null]}}}, "fastest_reaction_by_r²SCAN+rVV10_at_400_C": {"equation": "SiMe₂(NMe₂)₂ → SiMe₂(NMe₂)* + NMe₂*", "doubts": ["Some of these results are doubtful; see the notes after them."], "sort": "scission of its Si–NMe₂ bond", "lengths_at_its_top_Å": {"Si–N, parting": 2.28}, "bader_charge_of_the_gas's_atoms_at_its_end_e": 0.17, "reaction_energy_eV": {"r²SCAN+rVV10": -1.52, "rev-vdW-DF2": -1.19, "optB88-vdW": -1.42, "spread": "0.33 eV (22%)"}, "vibrations": "calculated", "log10_prefactor_per_second_at_400_C": 11.1, "notes_on_the_results": {"doubts": ["By r²SCAN+rVV10 at 400 °C its product mostly falls back, so its rate rests on the assumed further step, and would be higher if that is quicker.", "Its reaction energy is that of a lower form of the product, to which no way was calculated."]}}, "other_reactions": [{"equation": "SiMe₂(NMe₂)₂ → C₆H₁₇N₂Si* + H*, by C–H scission, with the H going to the face's N", "r²SCAN+rVV10": {"reaction_energy_eV": -0.26}, "notes_on_the_results": {"doubts": ["At 400 °C its product mostly falls back."]}}, {"equation": "SiMe₂(NMe₂)₂ → C₆H₁₇N₂Si* + H*, by C–H scission, on the face's metal atoms", "r²SCAN+rVV10": {"reaction_energy_eV": -1.25}}]}, "Al₂O₃": {"cell": "1.11 nm², 111 atoms before the gas, 1×1 k-points and 540 eV", "whole_molecule": {"held_by": "1 bond between its N and the face's Al and 1 hydrogen bond between its N and the face's H", "shortest_distances_Å": {"its N to the face's Al": 2.14, "its N to the face's H": 1.72}, "its_most_stretched_bond": "Si–N, by 6%", "bader_charge_of_the_bound_molecule_e": 0.06, "binding_energy_eV": {"r²SCAN+rVV10": -1.41, "rev-vdW-DF2": -1.26, "optB88-vdW": -1.57, "HSE06-D3(BJ)": -1.4, "ωB97M-V": -1.52, "spread": "0.31 eV (22%)"}, "vibrations": "calculated", "desorption": {"log10_prefactor_per_second_at_400_C": 20.9, "log10_rate_constant_per_second": {"r²SCAN+rVV10": [8.9, 11.6, "at once"], "rev-vdW-DF2": [10.3, 12.7, "at once"], "optB88-vdW": [7.4, 10.4, 12.3], "HSE06-D3(BJ)": [9.0, 11.6, "at once"], "ωB97M-V": [7.8, 10.7, 12.5], "spread": [2.9, 2.3, null]}}}, "fastest_reaction_by_r²SCAN+rVV10_at_400_C": {"equation": "O–H* + SiMe₂(NMe₂)₂ → O–SiMe₂(NMe₂)* + HNMe₂", "sort": "exchange of its NMe₂ with the face's O–H", "lengths_at_its_top_Å": {"O–H, parting": 1.28, "H–N, forming": 1.19, "Si–O, forming": 2.71}, "desorption_barrier_of_the_by_product_eV": {"r²SCAN+rVV10": 0.49, "rev-vdW-DF2": 0.39, "optB88-vdW": 0.53, "HSE06-D3(BJ)": 0.47, "ωB97M-V": 0.49, "spread": "0.14 eV (29%)"}, "vibrations": "calculated", "log10_prefactor_per_second_at_400_C": 11.6}, "other_reactions": [{"equation": "SiMe₂(NMe₂)₂ → SiMe₂(NMe₂)* + NMe₂*, with one of the face's OH pulled off it and onto the Si in the product's settled form, so that the unit has no bond to the face", "doubts": ["Some of these results are doubtful; see the notes after them."], "r²SCAN+rVV10": {"reaction_energy_eV": -1.44}, "notes_on_the_results": {"doubts": ["One of its bonds parts where no saddle was located, so its saddle is that of another stage.", "Its product is a neutral SiC₄H₁₃NO with no bond to the face, which could desorb. That wasn't calculated, so its rate isn't that of anything's staying, and leaves out any escape before that product falls back.", "Its reaction energy is that of a lower form of the product, to which no way was calculated."]}}]}}, "inhibitor_layers": {"TiN(100)": {"form": "a layer of SiC₄H₁₂N and C₂H₆N from SiMe₂(NMe₂)₂, held by Si–N and N–Ti bonds (SiMe₂(NMe₂)₂ → SiC₄H₁₂N* + C₂H₆N*)", "molecules_in_the_cell": 2, "molecules_per_nm2": 1.1, "height_Å": 4.0, "bonds_to_the_face_of_its_largest_fragment": {"Si–N": {"for_each_molecule": 1.0, "mean_Å": 1.73}, "N–Ti": {"for_each_molecule": 1.0, "mean_Å": 2.36}}, "share_of_the_face_hidden_from_above": 0.72, "widest_opening_from_above_Å": 2.9, "widest_opening_with_one_missing_Å": 9.0, "energy_of_adding_the_first_eV": {"r²SCAN+rVV10": -1.53, "rev-vdW-DF2": -1.19, "optB88-vdW": -1.41, "spread": "0.34 eV (22%)"}, "loss_by_heat": {"equation": "C₄H₁₂NSi* → CH₃* + C₃H₉NSi*", "doubts": ["Only the scission of one of each molecule's Si–C bonds was searched. Its other bonds may part far sooner.", "Some of these results are doubtful; see the notes after them."], "reaction_energy_eV": {"r²SCAN+rVV10": 1.44, "rev-vdW-DF2": 1.49, "optB88-vdW": 1.44, "spread": "0.05 eV (3%)"}, "vibrations": "calculated and estimated", "log10_rate_of_crossing_its_top_per_molecule_per_second": {"r²SCAN+rVV10": [-3.3, 0.3, 2.7], "rev-vdW-DF2": [-3.5, 0.2, 2.5], "optB88-vdW": [-3.6, 0.1, 2.4], "spread": [0.3, 0.2, 0.3]}, "notes_on_the_results": {"doubts": ["By r²SCAN+rVV10 at 400 °C its product mostly falls back, so its rate of crossing is an upper limit on its decomposing by this path.", "In C₄H₁₂NSi* → CH₃* + C₃H₉NSi* nothing was followed to the gas. Its products lie where the path ended, which may be far above their lowest places. So the molecule may decompose nearly as fast as it crosses that top."]}}, "loss_by_H₂": {"equation": "C₄H₁₂NSi* + H₂ → C₄H₁₃NSi + H*", "reaction_energy_with_the_by_product_in_the_gas_eV": {"r²SCAN+rVV10": 2.09, "rev-vdW-DF2": 1.86, "optB88-vdW": 2.05, "spread": "0.23 eV (11%)"}, "vibrations": "calculated", "log10_rate_per_molecule_per_second": {"r²SCAN+rVV10": [-19.1, -14.0, -10.7], "rev-vdW-DF2": [-18.4, -13.4, -10.2], "optB88-vdW": [-18.4, -13.4, -10.2], "spread": [0.7, 0.6, 0.5]}, "notes_on_the_results": {"doubts": ["Bonds other than its own changed too, and the energies include that."]}}}, "Al₂O₃": {"form": "a layer of SiC₄H₁₂N from SiMe₂(NMe₂)₂, held by Si–O bonds, in place of some of the face's H (SiMe₂(NMe₂)₂ + H* → SiC₄H₁₂N* + C₂H₇N)", "molecules_in_the_cell": 2, "molecules_per_nm2": 1.8, "height_Å": 3.6, "bonds_to_the_face": {"Si–O": {"for_each_molecule": 1.0, "mean_Å": 1.65}}, "hydrogen_bonds": {"the face's O–H to its N": {"for_each_molecule": 1.0, "mean_Å": 2.12}}, "share_of_the_face_hidden_from_above": 0.73, "widest_opening_from_above_Å": 3.0, "widest_opening_with_one_missing_Å": 7.0, "face's_protons_left_in_the_cell": {"O–H": 6}, "energy_of_adding_the_first_eV": {"r²SCAN+rVV10": -1.49, "rev-vdW-DF2": -1.36, "optB88-vdW": -1.55, "HSE06-D3(BJ)": -1.55, "ωB97M-V": -1.46, "spread": "0.19 eV (13%)"}, "loss_by_heat": {"equation": "C₄H₁₂NOSi* + H* → C₄H₁₃NOSi", "doubts": ["Some of these results are doubtful; see the notes after them."], "note": "In r²SCAN+rVV10 its top is crossed far faster than this, and the rate is set by the escape of what leaves.", "reaction_energy_with_the_by_product_adsorbed_eV": {"r²SCAN+rVV10": 0.38, "rev-vdW-DF2": 0.32, "optB88-vdW": 0.3, "HSE06-D3(BJ)": 0.41, "ωB97M-V": 0.39, "spread": "0.11 eV (29%)"}, "reaction_energy_with_the_by_product_in_the_gas_eV": {"r²SCAN+rVV10": 1.76, "rev-vdW-DF2": 1.56, "optB88-vdW": 1.81, "HSE06-D3(BJ)": 1.86, "ωB97M-V": 1.78, "spread": "0.30 eV (17%)"}, "vibrations": "calculated", "log10_rate_per_molecule_per_second": {"r²SCAN+rVV10": [3.5, 7.0, 9.2], "rev-vdW-DF2": [5.4, 8.5, 10.4], "optB88-vdW": [3.0, 6.6, 8.8], "HSE06-D3(BJ)": [2.5, 6.2, 8.6], "ωB97M-V": [3.3, 6.9, 9.0], "spread": [2.9, 2.3, 1.8]}, "notes_on_the_results": {"doubts": ["The layer is crowded, in that its weakest molecule gains 0.3 eV less than a lone one in r²SCAN+rVV10. Any one molecule's loss can relieve that, so a fast loss may only thin the layer."]}}, "loss_by_H₂": {"equation": "C₄H₁₂NOSi* + H₂ → C₄H₁₃NOSi + H*", "doubts": ["Where a top has no imaginary vibration, its softest one is taken as the reaction's.", "Some of these results are doubtful; see the notes after them."], "reaction_energy_with_the_by_product_in_the_gas_eV": {"r²SCAN+rVV10": 2.37, "rev-vdW-DF2": 2.23, "optB88-vdW": 2.53, "HSE06-D3(BJ)": 2.31, "ωB97M-V": 2.36, "spread": "0.30 eV (13%)"}, "vibrations": "calculated", "log10_rate_per_molecule_per_second": {"r²SCAN+rVV10": [-15.1, -11.0, -8.4], "rev-vdW-DF2": [-15.1, -11.0, -8.4], "optB88-vdW": [-15.6, -11.3, -8.6], "HSE06-D3(BJ)": [-14.5, -10.5, -8.0], "ωB97M-V": [-14.6, -10.6, -8.1], "spread": [1.1, 0.8, 0.6]}, "notes_on_the_results": {"doubts": ["Its top has no imaginary vibration among the atoms that were moved, so it's very flat, or needs more of the face to move.", "The layer is crowded, in that its weakest molecule gains 0.3 eV less than a lone one in r²SCAN+rVV10. Any one molecule's loss can relieve that, so a fast loss may only thin the layer."]}}}}, "precursor_on_a_full_layer": {"TiN(100)": {"note": "These take the layer as given, though r²SCAN+rVV10 doesn't show it to stay at 400 or 550 °C.", "cell": "1.78 nm², with 214 atoms in the slab and its layer, 2×2 k-points and a cutoff of 540 eV", "not_searched": ["No further reaction was searched, since in the learned potential the precursor reacts freely with the face itself."], "whole_molecule": {"held_by": "bonding of its O to the face's Ti, bonding of its Mo to the face's N and bonding of its Cl to the face's Ti", "shortest_distances_Å": {"its Mo to the face's N": 2.18, "its O to the face's Ti": 1.88}, "height_of_its_Mo_above_the_undisturbed_layer's_highest_heavy_atom_Å": -0.9, "bader_charge_of_the_bound_molecule_e": -1.57, "binding_energy_eV": {"r²SCAN+rVV10": -4.08, "rev-vdW-DF2": -3.39, "optB88-vdW": -3.66, "spread": "0.69 eV (17%)"}, "vibrations": "estimated", "desorption": {"log10_prefactor_per_second_at_400_C": 19.1, "log10_rate_constant_per_second": {"r²SCAN+rVV10": [-19.6, -10.9, -5.5], "rev-vdW-DF2": [-12.9, -5.8, -1.2], "optB88-vdW": [-15.5, -7.8, -2.9], "spread": [6.7, 5.1, 4.3]}}}}, "Al₂O₃": {"note": "These take the layer as given, though r²SCAN+rVV10 doesn't show it to stay at 250 or 400 or 550 °C.", "cell": "1.11 nm², with 145 atoms in the slab and its layer, 1×1 k-points and a cutoff of 540 eV", "doubts": ["Some of these results are doubtful; see the notes after them."], "whole_molecule": {"held_by": "bonding of its Mo to the face's O and hydrogen bonding of its O to the face's H", "shortest_distances_Å": {"its O to the face's H": 1.9, "its Mo to the face's O": 2.03}, "height_of_its_Mo_above_the_undisturbed_layer's_highest_heavy_atom_Å": -1.8, "bader_charge_of_the_bound_molecule_e": -0.27, "binding_energy_eV": {"r²SCAN+rVV10": -1.5, "rev-vdW-DF2": -1.2, "optB88-vdW": -1.45, "HSE06-D3(BJ)": -1.65, "spread": "0.45 eV (30%)"}, "vibrations": "estimated", "desorption": {"log10_prefactor_per_second_at_400_C": 17.8, "log10_rate_constant_per_second": {"r²SCAN+rVV10": [3.4, 6.6, 8.6], "rev-vdW-DF2": [6.3, 8.9, 10.5], "optB88-vdW": [3.9, 7.0, 9.0], "HSE06-D3(BJ)": [1.9, 5.5, 7.7], "spread": [4.4, 3.4, 2.8]}}}, "fastest_reaction_by_r²SCAN+rVV10_at_400_C": {"equation": "O–H* + MoO₂Cl₂ → O–MoO₂Cl* + HCl", "doubts": ["Some of these results are doubtful; see the notes after them."], "sort": "exchange of its Cl with the face's O–H", "lengths_at_its_top_Å": {"O–H, parting": 1.29, "H–Cl, forming": 1.47, "Mo–O, forming": 1.9}, "reaction_energy_with_the_by_product_in_the_gas_eV": {"r²SCAN+rVV10": -0.74, "rev-vdW-DF2": -0.54, "optB88-vdW": -0.74, "HSE06-D3(BJ)": -0.97, "spread": "0.43 eV (58%)"}, "vibrations": "calculated and estimated", "log10_prefactor_per_second_at_400_C": 13.2, "notes_on_the_results": {"doubts": ["Other bonds changed too, or an inhibitor was pushed up, and the energies include that."]}}, "other_reactions": [{"equation": "O–[C₄H₁₂NSi]* + MoO₂Cl₂ → O–MoOCl₂(O[C₄H₁₂NSi])*, where the inhibitor's group is in square brackets", "r²SCAN+rVV10": {"reaction_energy_eV": -1.02}, "notes_on_the_results": {"doubts": ["At 400 °C its product mostly falls back."]}}], "notes_on_the_results": {"doubts": ["A proton of the surface has already moved in the bound state, from which no path was searched, so a barrier from it is an upper limit, and a rate that waits on it a lower one.", "Other bonds changed too, or an inhibitor was pushed up, and the energies include that."]}}}, "precursor_on_a_layer_with_one_molecule_missing": {"TiN(100)": {"note": "These take the layer as given, though r²SCAN+rVV10 doesn't show it to stay at 400 or 550 °C.", "cell": "1.78 nm², with 187 atoms in the slab and its layer, 2×2 k-points and a cutoff of 540 eV", "not_searched": ["No further reaction was searched, since in the learned potential the precursor reacts freely with the face itself."], "whole_molecule": {"held_by": "bonding of its O to the face's Ti, bonding of its Mo to the face's N and bonding of its Cl to the face's Ti", "shortest_distances_Å": {"its Mo to the face's N": 2.04, "its O to the face's Ti": 1.91}, "height_of_its_Mo_above_the_undisturbed_layer's_highest_heavy_atom_Å": -1.0, "bader_charge_of_the_bound_molecule_e": -1.73, "binding_energy_eV": {"r²SCAN+rVV10": -5.17, "rev-vdW-DF2": -4.42, "optB88-vdW": -4.66, "spread": "0.75 eV (15%)"}, "vibrations": "estimated", "desorption": {"log10_prefactor_per_second_at_400_C": 19.1, "log10_rate_constant_per_second": {"r²SCAN+rVV10": [-30.0, -19.0, -12.1], "rev-vdW-DF2": [-22.8, -13.4, -7.5], "optB88-vdW": [-25.1, -15.3, -9.0], "spread": [7.2, 5.6, 4.6]}}}, "fastest_reaction_by_r²SCAN+rVV10_at_400_C": {"equation": "MoO₂Cl₂ → MoO₂Cl* + Cl*", "doubts": ["Some of these results are doubtful; see the notes after them."], "sort": "scission of its Mo–Cl bond", "lengths_at_its_top_Å": {"Mo–Cl, parting": 3.91}, "reaction_energy_eV": {"r²SCAN+rVV10": -4.57, "rev-vdW-DF2": -3.82, "optB88-vdW": -4.1, "spread": "0.75 eV (16%)"}, "vibrations": "from the clean face and estimated", "log10_prefactor_per_second_at_400_C": 13.2, "notes_on_the_results": {"doubts": ["By r²SCAN+rVV10 at 400 °C its product mostly falls back, so its rate rests on the assumed further step, and would be higher if that is quicker."]}}}, "Al₂O₃": {"note": "These take the layer as given, though r²SCAN+rVV10 doesn't show it to stay at 250 or 400 or 550 °C.", "cell": "1.11 nm², with 128 atoms in the slab and its layer, 1×1 k-points and a cutoff of 540 eV", "doubts": ["Some of these results are doubtful; see the notes after them."], "whole_molecule": {"held_by": "bonding of its Mo to the face's O, hydrogen bonding of its O to the face's H and hydrogen bonding of its Cl to the face's H", "shortest_distances_Å": {"its Cl to the face's H": 2.38, "its O to the face's H": 2.0, "its Mo to the face's O": 2.15}, "height_of_its_Mo_above_the_undisturbed_layer's_highest_heavy_atom_Å": -0.3, "bader_charge_of_the_bound_molecule_e": -0.15, "binding_energy_eV": {"r²SCAN+rVV10": -1.45, "rev-vdW-DF2": -1.23, "optB88-vdW": -1.39, "HSE06-D3(BJ)": -1.54, "ωB97M-V": -1.4, "spread": "0.31 eV (21%)"}, "vibrations": "estimated", "desorption": {"log10_prefactor_per_second_at_400_C": 17.7, "log10_rate_constant_per_second": {"r²SCAN+rVV10": [4.0, 7.1, 9.0], "rev-vdW-DF2": [6.1, 8.7, 10.3], "optB88-vdW": [4.6, 7.6, 9.4], "HSE06-D3(BJ)": [3.1, 6.4, 8.4], "ωB97M-V": [4.4, 7.4, 9.3], "spread": [3.0, 2.3, 1.9]}}}, "fastest_reaction_by_r²SCAN+rVV10_at_400_C": {"equation": "O–H* + MoO₂Cl₂ → O–MoO₂Cl* + HCl", "doubts": ["Some of these results are doubtful; see the notes after them."], "sort": "exchange of its Cl with the face's O–H", "lengths_at_its_top_Å": {"O–H, parting": 1.26, "H–Cl, forming": 1.5, "Mo–O, forming": 1.91}, "reaction_energy_with_the_by_product_in_the_gas_eV": {"r²SCAN+rVV10": -0.79, "rev-vdW-DF2": -0.69, "optB88-vdW": -0.8, "HSE06-D3(BJ)": -0.93, "ωB97M-V": -0.79, "spread": "0.24 eV (30%)"}, "desorption_barrier_of_the_by_product_eV": {"r²SCAN+rVV10": 0.48, "rev-vdW-DF2": 0.45, "optB88-vdW": 0.53, "HSE06-D3(BJ)": 0.5, "ωB97M-V": 0.45, "spread": "0.08 eV (17%)"}, "vibrations": "calculated and estimated", "log10_prefactor_per_second_at_400_C": 13.2, "notes_on_the_results": {"doubts": ["Other bonds changed too, or an inhibitor was pushed up, and the energies include that."]}}, "other_reactions": [{"equation": "O–[C₄H₁₂NSi]* + MoO₂Cl₂ → O–MoOCl₂(O[C₄H₁₂NSi])*, where the inhibitor's group is in square brackets", "doubts": ["Some of these results are doubtful; see the notes after them."], "r²SCAN+rVV10": {"reaction_energy_eV": -1.08}, "notes_on_the_results": {"doubts": ["At 400 °C its product mostly falls back.", "Its saddle wasn't followed down to the reactants and the products.", "Other bonds changed too, or an inhibitor was pushed up, and the energies include that."]}}], "notes_on_the_results": {"doubts": ["A proton of the surface has already moved in the bound state, from which no path was searched, so a barrier from it is an upper limit, and a rate that waits on it a lower one.", "Other bonds changed too, or an inhibitor was pushed up, and the energies include that."]}}}, "comparison": {"about": "These are calculated steps on ideal slabs, and no forecast of whether or where a film grows, even where the methods agree. A rule that we built on such steps called 22 of 50 published cases of selective deposition rightly (44%), where always saying “no selectivity” gets 25. What follows comes from the same states as the rates above. The precursor's uptake is how often an empty site gains it for at least a second. Where the bound molecule stays that long, every collision is assumed to count, less any that a calculated saddle before that state turns back. Otherwise it's the collisions times the chance of its likeliest reaction that leaves its central atom there. It has a range where a product can fall back or carry that atom off, or where the whole molecule, if it ignored its neighbours, would fill most sites but leaves within a second, as the further step that uses that state up takes a second or no time. Where r²SCAN+rVV10 has a by-product leave within that second, its calculated exit is the further step, and gives no range. By our own criterion the inhibitor stays where a lone molecule takes the layer's form within 100 s at 100 Pa, and then can't return to the gas within a second. A form that loses an H to a metal, or an acidic one to a bare metallic nitride's N or a metal's adsorbed O (whose hop to the metal is assumed), stays instead unless it's over 0.2 eV uphill in free energy, with that H adsorbed or gone as H₂ at 0.1 Pa, and always where we lack the H's energy. The layer is then taken to be complete, unless heat removes one of its molecules, or takes one over the top of a scission on a metal (other than a β hydrogen's), within a second, which may only thin it, and the precursor then has no rate. Nor has it where a form that wouldn't last crosses such a top, or loses one of two fragments other than H, sooner than it returns to the gas. Otherwise, where no form stays the surface is taken to be clean, though a few molecules may still break there, and where only another form does, whose layer wasn't calculated, the precursor has no rate. A layer is full by our own cut-off on what a further molecule gains, and a missing molecule's site is as it was before the inhibitor came. Further bonds, cross-links and reactions of a molecule's leftover ligands are left out, and only a few sorts of loss were searched. A form that has given off a by-product is assumed not to return, though on a hydroxylated oxide it might, by taking a neighbouring OH's proton.", "the_inhibitor's_fate": {"TiN(100)": {"note": "These leave out a possible way of decomposing, which wasn't searched.", "r²SCAN+rVV10": ["stays", "doesn't stay", "doesn't stay"], "rev-vdW-DF2": ["doesn't stay", "doesn't stay", "doesn't stay"], "optB88-vdW": ["stays", "doesn't stay", "doesn't stay"]}, "Al₂O₃": {"r²SCAN+rVV10": ["thins or decomposes", "thins or decomposes", "thins or decomposes"], "rev-vdW-DF2": ["thins or decomposes", "thins or decomposes", "thins or decomposes"], "optB88-vdW": ["thins or decomposes", "thins or decomposes", "thins or decomposes"], "HSE06-D3(BJ)": ["thins or decomposes", "thins or decomposes", "thins or decomposes"], "ωB97M-V": ["thins or decomposes", "thins or decomposes", "thins or decomposes"]}}, "at_400_C": {"the inhibitor": "By r²SCAN+rVV10, on TiN(100) the inhibitor doesn't stay, and on Al₂O₃ it thins or decomposes. On Al₂O₃ heat removes a better-held molecule of the layer in about 10^-7 s (C₄H₁₂NOSi* + H* → C₄H₁₃NOSi, +1.8 eV). What that leaves can differ from the calculated gap."}}, "run_times": {"about": "Measured hours of all the calculations that this pair draws on, most of which other records share. A card is a GPU.", "programs": ["dft", "dft", "PET-MAD-S 1.6.0", "simple-dftd3 1.7"], "r²SCAN+rVV10": {"core_hours": 1182.12}, "rev-vdW-DF2": {"core_hours": 93.71}, "optB88-vdW": {"core_hours": 104.55}, "HSE06-D3(BJ)": {"core_hours": 1.13, "card_hours": 0.2}, "ωB97M-V": {"core_hours": 2.67, "card_hours": 0.28}, "searches, and other runs": {"core_hours": 636.0, "card_hours": 0.23}}}